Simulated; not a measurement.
{"material": "amorphous SiO₂/largely crystalline HfO₂ with an oxide layer of 75% Ra and 25% Y", "family": "dipole layers between amorphous silica and largely crystalline hafnia", "design": {"dopant": "Ra", "codopant": "Y", "share": 25}, "added_cations_1e14_per_cm2": {"Ra": 5.44, "Y": 1.81}, "method": "Learned potentials made this structure. NEP89 quenched the two films, and PET-MAD relaxed them, and then, with every mass set to 25 u, melted the middle of the stack at 5000 K, held it at 3200 K for 4.5 ps, cooled it to 1400 K in 9 ps and then to 100 K, and relaxed it. r²SCAN at 500 eV (PAW, Γ point, dipole correction) then relaxed it for up to 12 steps, towards 0.12 eV/Å. Atoms tagged 0 stayed where the potentials put them, and those tagged 2 moved as one body. The undoped stacks' and crystalline oxides' values were calculated beforehand in the DFT code, with the same PAW files. A threshold shift is the vacuum step of a blank, which is the same stack with a layer of HfO₂, less this stack's.", "check_against_measurements": "This method missed its check: for six elements, differences between mean shifts were 0.32 V off, where 0.25 was allowed and predicting no change gives 0.44. That supports a large change's direction, and not its size. The other quantities are unchecked. No measured shift was compared for Ra. Measured with Y alone, in other stacks: −0.14 V for 0.1 nm of its oxide, and −0.22 V for 0.7 nm (Zheng et al., IEEE Transactions on Electron Devices, 2022).", "limits": "There is no silicon channel, gate metal or fixed charge, and the layer was put at the interface by hand. The potentials have no explicit long-range electrostatics. PET-MAD's energies favour large dipoles more than r²SCAN's do, so it probably exaggerates differences between layers. The slab's free faces can set its gap. The melt's height is fixed by an assumed volume for each oxide, which the added thickness mostly repeats.", "note": "This is one small glass. Its step scatters from glass to glass by 0.6 to 1.2 V, depending on the layer, so only the mean of many is a prediction. A state's shares are as the DFT code divides it among the atoms, and another division would give other shares.", "zero_of_the_shifts": "The blank only adds HfO₂ to HfO₂, which should shift nothing, yet its vacuum step lies 0.26 ± 0.05 V from that of the stack with no layer, for an unknown cause. So the zero of these shifts is unsure by about that much, and those from the blank were mostly more negative than the measured ones.", "threshold_shift_of_all_cells_V": {"mean": -0.952, "standard_error": 0.089, "cells": 128, "mean_from_the_stack_with_no_layer": -0.687}, "r2SCAN": {"vacuum_step_hafnia_less_silica_eV": -0.638, "slab_gap_eV": 3.67, "highest_filled_state_shares": {"Si": 0.0, "O": 0.93, "Hf": 0.04, "Ra": 0.02, "Y": 0.0}, "lowest_empty_state_shares": {"Si": 0.11, "O": 0.53, "Hf": 0.27, "Ra": 0.08, "Y": 0.01}, "threshold_shift_V": -1.384, "largest_force_left_eV_per_angstrom": 0.103, "dopants": {"Ra": {"effective_coordination_number": 5.9, "oxygen_bond_angstrom": 2.757, "share_of_its_oxygens_on_Si": 0.26, "share_of_its_oxygens_on_Hf": 0.81}, "Y": {"effective_coordination_number": 4.79, "oxygen_bond_angstrom": 2.238, "share_of_its_oxygens_on_Si": 0.89, "share_of_its_oxygens_on_Hf": 0.22}}, "Si_O_Si_bridges": 42, "oxygens_on_one_Si": 11, "O_O_bonds": 0}, "structure_from_the_learned_potentials": {"cell_angstrom": [10.5, 10.5, 30.0], "elements": "Si O Si O Si O Si Si O O O Si O Si O O O Si O O O O Si O Si O O O O Si O O O O O O Si Si Si Si Si O O O O O Si O O O O O O O O O Si O O O Si Si O O O Si O Si O O Si Si O O Hf Hf O O Hf O Hf O O O O Hf Hf O Hf O Hf O O Hf O O O O O Hf O Hf O O O O Hf O O O O Hf O O Hf O O Hf Hf O O Hf O Hf Hf O Hf O O O Hf O O O Hf O O O O O O Hf Hf O O Ra Ra Y O Ra Ra O O Ra O O O O O Y Ra", "tags": "01010000111111011111110110011001001011101000011110000010000101001101001012122112212112211222111221112121111122121111221112221212122122122212122211111111111111111", "positions_angstrom": [[3.743, 9.258, 7.251], [7.104, 1.864, 12.19], [0.996, 9.025, 6.409], [8.804, 2.715, 10.231], [5.669, 6.847, 7.417], [3.729, 0.395, 7.464], [1.188, 6.043, 6.09], [9.689, 3.949, 5.858], [10.186, 9.07, 12.031], [3.102, 7.099, 14.22], [9.36, 6.294, 11.452], [8.714, 1.354, 9.31], [1.327, 3.274, 11.764], [1.659, 3.66, 10.23], [6.398, 7.084, 8.842], [7.817, 6.563, 13.61], [8.07, 7.861, 16.064], [7.902, 6.001, 12.142], [0.427, 4.561, 9.8], [8.386, 8.317, 10.267], [9.519, 2.649, 12.883], [4.204, 1.778, 11.059], [3.985, 4.706, 6.211], [8.864, 0.25, 10.495], [3.403, 8.715, 13.996], [5.349, 4.508, 5.286], [6.988, 3.467, 7.119], [0.854, 0.799, 12.384], [2.265, 9.124, 12.887], [10.188, 5.199, 8.524], [9.614, 4.097, 7.486], [1.72, 9.762, 10.444], [8.946, 6.193, 8.809], [3.477, 3.138, 6.45], [2.119, 2.365, 9.342], [4.702, 2.614, 8.531], [8.257, 2.848, 11.78], [6.582, 7.878, 10.222], [3.724, 2.61, 9.794], [4.295, 1.884, 7.147], [0.601, 2.301, 12.851], [2.595, 9.152, 6.102], [4.532, 5.652, 7.462], [8.241, 4.316, 5.153], [0.747, 9.041, 8.02], [3.258, 4.13, 10.425], [1.159, 9.781, 11.964], [7.65, 9.465, 12.698], [0.638, 7.493, 9.924], [8.18, 1.117, 6.115], [0.695, 7.567, 5.743], [9.844, 1.242, 8.124], [0.072, 10.287, 5.921], [0.232, 5.026, 5.272], [5.551, 6.788, 15.059], [2.716, 5.594, 5.686], [6.854, 4.629, 5.968], [5.634, 1.477, 6.334], [7.288, 1.22, 8.526], [1.487, 2.626, 14.147], [9.772, 1.103, 6.473], [8.718, 9.512, 11.509], [5.046, 8.304, 6.914], [3.22, 8.6, 8.644], [5.9, 9.246, 10.524], [9.561, 7.109, 10.088], [6.85, 6.189, 6.478], [1.668, 8.667, 9.269], [0.929, 5.877, 7.701], [10.278, 2.436, 5.674], [4.16, 5.988, 14.718], [7.044, 1.832, 7.03], [9.526, 8.199, 21.21], [3.034, 3.039, 22.834], [5.929, 3.938, 18.414], [1.785, 6.531, 24.42], [5.888, 4.786, 24.844], [6.654, 2.546, 19.62], [4.575, 10.26, 20.194], [0.639, 4.782, 24.847], [1.786, 3.033, 24.42], [7.102, 4.995, 20.504], [8.283, 3.033, 22.835], [1.138, 1.153, 17.413], [9.198, 1.29, 21.188], [9.697, 8.281, 23.316], [7.035, 3.034, 24.421], [4.913, 8.91, 13.373], [3.234, 3.234, 20.642], [0.641, 8.282, 24.841], [4.448, 8.285, 23.316], [5.562, 10.035, 23.031], [1.362, 2.5, 20.124], [8.697, 6.293, 17.035], [2.474, 10.14, 19.697], [0.641, 1.284, 24.843], [8.282, 6.536, 22.834], [4.248, 1.488, 21.128], [4.443, 4.81, 13.662], [6.838, 8.319, 14.453], [3.082, 4.787, 24.793], [8.599, 6.452, 20.606], [0.311, 6.53, 23.031], [6.129, 2.766, 16.868], [4.504, 8.238, 20.999], [2.102, 4.968, 20.029], [8.468, 9.938, 20.733], [9.7, 6.091, 18.924], [0.313, 3.034, 23.03], [3.032, 10.033, 22.833], [9.696, 10.099, 19.165], [9.698, 4.782, 23.317], [4.466, 4.759, 21.256], [7.079, 5.332, 17.476], [0.89, 0.719, 19.223], [4.85, 0.013, 18.295], [8.332, 1.287, 24.792], [1.784, 10.032, 24.418], [2.884, 5.246, 17.963], [3.935, 3.4, 18.718], [3.723, 5.266, 16.125], [9.698, 1.284, 23.317], [5.89, 1.284, 24.846], [7.034, 6.534, 24.419], [8.184, 3.054, 20.688], [3.083, 8.284, 24.791], [5.487, 6.433, 20.594], [3.082, 1.285, 24.786], [6.651, 10.274, 20.223], [8.329, 4.785, 24.789], [4.448, 4.785, 23.317], [9.638, 4.66, 21.156], [8.333, 8.284, 24.793], [8.282, 10.035, 22.835], [0.32, 4.227, 19.394], [5.562, 3.034, 23.032], [3.033, 6.534, 22.834], [5.891, 8.286, 24.843], [9.312, 2.963, 18.997], [0.309, 10.033, 23.031], [2.343, 7.062, 18.119], [4.45, 1.284, 23.315], [7.036, 10.034, 24.422], [5.562, 6.536, 23.029], [1.149, 4.246, 17.591], [3.612, 1.384, 16.225], [1.746, 7.692, 20.522], [5.57, 0.298, 12.24], [7.099, 7.555, 19.998], [10.145, 2.747, 16.08], [6.866, 4.174, 14.782], [6.3, 9.79, 15.593], [3.198, 9.478, 15.377], [4.564, 8.156, 17.225], [6.678, 6.688, 11.312], [9.262, 5.046, 15.745], [4.802, 5.87, 18.848], [7.754, 4.377, 12.06], [4.553, 1.597, 13.758], [3.5, 3.091, 12.836], [7.348, 0.474, 17.551]]}, "structure_after_r2SCAN": {"cell_angstrom": [10.5, 10.5, 30.0], "elements": "Si O Si O Si O Si Si O O O Si O Si O O O Si O O O O Si O Si O O O O Si O O O O O O Si Si Si Si Si O O O O O Si O O O O O O O O O Si O O O Si Si O O O Si O Si O O Si Si O O Hf Hf O O Hf O Hf O O O O Hf Hf O Hf O Hf O O Hf O O O O O Hf O Hf O O O O Hf O O O O Hf O O Hf O O Hf Hf O O Hf O Hf Hf O Hf O O O Hf O O O Hf O O O O O O Hf Hf O O Ra Ra Y O Ra Ra O O Ra O O O O O Y Ra", "tags": "01010000111111011111110110011001001011101000011110000010000101001101001012122112212112211222111221112121111122121111221112221212122122122212122211111111111111111", "positions_angstrom": [[3.743, 9.258, 7.251], [7.136, 1.761, 12.202], [0.996, 9.025, 6.409], [8.809, 2.672, 10.264], [5.669, 6.847, 7.417], [3.729, 0.395, 7.464], [1.188, 6.043, 6.09], [9.689, 3.949, 5.858], [10.186, 9.036, 12.03], [3.056, 6.999, 14.251], [9.342, 6.222, 11.457], [8.713, 1.328, 9.329], [1.312, 3.262, 11.778], [1.668, 3.618, 10.249], [6.398, 7.084, 8.842], [7.803, 6.484, 13.64], [7.945, 7.71, 16.228], [7.889, 5.926, 12.174], [0.457, 4.531, 9.768], [8.375, 8.273, 10.297], [9.523, 2.607, 12.912], [4.253, 1.751, 11.084], [3.985, 4.706, 6.211], [8.864, 0.179, 10.463], [3.38, 8.613, 14.061], [5.349, 4.508, 5.286], [6.988, 3.467, 7.119], [0.849, 0.784, 12.313], [2.232, 9.106, 12.97], [10.188, 5.199, 8.524], [9.614, 4.097, 7.486], [1.745, 9.692, 10.48], [8.946, 6.193, 8.809], [3.477, 3.138, 6.45], [2.142, 2.31, 9.377], [4.702, 2.614, 8.531], [8.258, 2.79, 11.825], [6.584, 7.834, 10.254], [3.751, 2.579, 9.832], [4.295, 1.884, 7.147], [0.603, 2.267, 12.858], [2.595, 9.152, 6.102], [4.532, 5.652, 7.462], [8.241, 4.316, 5.153], [0.747, 9.041, 8.02], [3.258, 4.104, 10.422], [1.162, 9.743, 11.998], [7.658, 9.403, 12.726], [0.62, 7.464, 9.912], [8.18, 1.117, 6.115], [0.695, 7.567, 5.743], [9.844, 1.242, 8.124], [0.072, 10.287, 5.921], [0.232, 5.026, 5.272], [5.498, 6.72, 15.157], [2.716, 5.594, 5.686], [6.854, 4.629, 5.968], [5.634, 1.477, 6.334], [7.288, 1.22, 8.526], [1.502, 2.533, 14.152], [9.772, 1.103, 6.473], [8.708, 9.48, 11.533], [5.046, 8.304, 6.914], [3.22, 8.6, 8.644], [5.898, 9.195, 10.56], [9.547, 7.076, 10.121], [6.85, 6.189, 6.478], [1.661, 8.642, 9.278], [0.929, 5.877, 7.701], [10.278, 2.436, 5.674], [4.096, 5.919, 14.863], [7.044, 1.832, 7.03], [9.475, 8.096, 21.474], [2.968, 2.928, 23.093], [5.892, 3.81, 18.597], [1.719, 6.419, 24.679], [5.822, 4.674, 25.103], [6.677, 2.447, 19.79], [4.486, 10.146, 20.454], [0.573, 4.67, 25.106], [1.72, 2.922, 24.679], [7.066, 4.892, 20.775], [8.218, 2.921, 23.094], [1.183, 1.056, 17.705], [9.151, 1.171, 21.462], [9.631, 8.17, 23.575], [6.97, 2.922, 24.68], [4.875, 8.797, 13.404], [3.2, 3.132, 20.867], [0.575, 8.17, 25.1], [4.382, 8.174, 23.575], [5.497, 9.923, 23.29], [1.329, 2.432, 20.384], [8.649, 6.193, 17.252], [2.354, 10.083, 20.063], [0.575, 1.172, 25.102], [8.216, 6.425, 23.093], [4.217, 1.394, 21.388], [4.384, 4.689, 13.862], [6.812, 8.208, 14.564], [3.016, 4.675, 25.052], [8.553, 6.345, 20.856], [0.245, 6.418, 23.29], [6.027, 2.683, 17.041], [4.45, 8.114, 21.25], [2.079, 4.893, 20.264], [8.391, 9.818, 20.973], [9.644, 6.003, 19.167], [0.247, 2.922, 23.289], [2.966, 9.921, 23.092], [9.58, 10.048, 19.388], [9.632, 4.67, 23.576], [4.426, 4.65, 21.515], [7.051, 5.218, 17.688], [0.807, 0.656, 19.491], [4.74, -0.127, 18.57], [8.267, 1.175, 25.051], [1.718, 9.92, 24.677], [2.856, 5.193, 18.2], [3.903, 3.318, 18.96], [3.634, 5.302, 16.308], [9.632, 1.172, 23.576], [5.824, 1.172, 25.105], [6.968, 6.423, 24.678], [8.173, 2.942, 20.911], [3.017, 8.172, 25.05], [5.439, 6.317, 20.817], [3.016, 1.174, 25.045], [6.575, 10.178, 20.502], [8.264, 4.673, 25.048], [4.382, 4.673, 23.576], [9.603, 4.554, 21.409], [8.267, 8.173, 25.052], [8.216, 9.924, 23.094], [0.301, 4.16, 19.635], [5.496, 2.922, 23.291], [2.967, 6.422, 23.093], [5.825, 8.175, 25.102], [9.338, 2.833, 19.253], [0.243, 9.921, 23.29], [2.354, 7.0, 18.383], [4.384, 1.172, 23.574], [6.97, 9.922, 24.68], [5.496, 6.424, 23.288], [1.115, 4.217, 17.834], [3.648, 1.255, 16.399], [1.675, 7.608, 20.811], [5.579, 0.216, 12.371], [7.063, 7.465, 20.277], [10.298, 2.656, 16.246], [6.847, 4.083, 14.926], [6.384, 9.801, 15.532], [3.21, 9.353, 15.452], [4.543, 8.064, 17.369], [6.689, 6.604, 11.294], [9.226, 4.944, 15.986], [4.794, 5.777, 19.065], [7.718, 4.305, 12.103], [4.569, 1.53, 13.805], [3.508, 3.007, 12.93], [7.255, 0.353, 17.77]]}, "run_times": ["melt and quench of 2 cells with the learned potential PET-MAD, 64 runs (161 atoms): 4,298 to 8,013 s each on 4 vCPUs (AMD EPYC).", "r²SCAN relaxation, 128 runs (161 atoms): 317 to 2,439 s each on 16 vCPUs (AMD EPYC, Intel Xeon).", "HSE06 single point, 4 runs (161 atoms): 705 to 939 s each on 16 vCPUs (AMD EPYC, Intel Xeon)."]}